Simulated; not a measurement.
{"formula": "La2CuSnO6", "space_group": "P2_1/m", "property": "Bader charges", "method": {"name": "r²SCAN+U (U = 3 eV on Cu), with Bader's analysis of the density", "program": "our DFT code", "known_error": "In our tests on over 100 crystals, our DFT code's and VASP's mean charges of an element differed by 0.01 e in the median, and by about 0.3 e at most, in perchlorates, where our DFT code's match a calculation with all the electrons."}, "notes": ["Sites are numbered by element in the order of the structure's list, and are given only where an element's atoms differ by 0.05 e or more.", "A Bader charge is not an oxidation state: in a salt it's usually smaller, and in an alloy it also counts how the atoms share the space.", "Our own script averages the atoms' charges, and gives any maximum of the density on a bond between two like atoms of a non-metal or metalloid to those atoms.", "The values leave out spin–orbit coupling.", "The remaining notes are on the crystal's structure and ground state.", "In our tests on ten oxides and oxychlorides of divalent Cu, the gap in r²SCAN with a U missed measured ones by 0.4 eV on average, and was from 1.0 too narrow to 0.4 too wide.", "r²SCAN+U can choose the wrong magnetic order, or give one to a crystal that really has none."], "values": {"mean_charges_e": {"La": 2.16, "Cu": 1.15, "Sn": 2.55, "O": -1.34}, "charges_of_unlike_sites_e": {"O1": -1.37, "O2": -1.37, "O3": -1.27, "O4": -1.29, "O5": -1.36, "O6": -1.37, "O7": -1.28, "O8": -1.36}, "mean_basin_volumes_Å3": {"La": 17.8, "Cu": 9.0, "Sn": 9.8, "O": 12.7}}, "structure": {"cell": {"a": 7.809, "b": 7.81, "c": 8.574, "beta": 91.26}, "sites": [["La", "2e", 0.2112, 0.25, 0.2435], ["La", "2e", 0.2296, 0.25, 0.804], ["La", "2e", 0.7197, 0.25, 0.7883], ["La", "2e", 0.7217, 0.25, 0.2283], ["Cu", "2a", 0, 0, 0], ["Cu", "2b", 0.5, 0, 0], ["Sn", "2c", 0, 0, 0.5], ["Sn", "2d", 0.5, 0, 0.5], ["O", "2e", 0.0742, 0.25, 0.5426], ["O", "2e", 0.4764, 0.25, 0.4172], ["O", "2e", 0.532, 0.25, 0.0111], ["O", "2e", 0.9657, 0.25, 0.9709], ["O", "4f", 0.0502, 0.5525, 0.729], ["O", "4f", 0.2487, 0.5432, 0.4267], ["O", "4f", 0.2505, 0.0348, 0.0384], ["O", "4f", 0.4417, 0.0512, 0.7256]], "relaxed_in": "r²SCAN+U (U = 3 eV on Cu)", "starting_structure": "a calculated one from the Materials Project"}, "ground_state": {"method": "r²SCAN+U", "program": "our DFT code", "energy_above_hull_meV_per_atom": 15, "magnetic_order": "antiferromagnetic"}, "run_times": {"this_property": ["Our DFT code, r²SCAN+U single point with Bader charges (40 atoms, 90 k-points, spin-polarised): 3.0 min on 16 vCPUs (AMD EPYC)."]}}